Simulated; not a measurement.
{"formula": "In2O3", "space_group": "Ia-3", "property": "a dopant's or impurity's charge states, levels and formation energy", "of": {"defect": "interstitial Mn"}, "series": ["Guests between the atoms in In2O3 (Ia-3)", "Mn between the atoms in different crystals"], "results": {"r²SCAN": {"method": {"name": "r²SCAN supercell at one k-point, searched from several starting structures in PBEsol, corrected for its size, and set against HSE06's band edges", "program": "VASP 6.6.1 for the supercells and the alignment of the band edges, and our DFT code for the host's permittivities, gap in HSE06 and competing phases, with our own scripts for the search, the relaxations and the size correction", "known_error": "As it's run here, against 10 measured levels of interstitials (all in Si or Ge), this method was 0.08 eV off on average, or 7% of the gap (18% at worst), where guessing mid-gap is 27% off. Any that it didn't find in the gap (2) count as at its edge. That passed our mark. The tests of the method as it's run here weren't blind: the calculation, and our rules for which values count, were refined after results on those cases had been seen, though nothing was fitted to them. Formation energies were checked only for 8 interstitial 3d metals in Si, and were 0.43 eV (16%) from measured ones on average, and mostly too low.", "formation_energies": "They are VASP's, and aren't shifted to our DFT code's, since no repeat in that code gave one. Only one of the host's elements is set by our DFT code's formation energy of the host. VASP's PAW files here are lighter, and on 247 binary compounds such files' formation energies differed from our DFT code's by 2% on average, but by up to 0.6 eV an ion in oxides."}, "values": {"stable_charges": null, "transition_levels": null, "formation_energy_with_fermi_level_at_valence_band_top_eV": null, "formation_energy_with_fermi_level_in_mid_gap_eV": null}}, "HSE06": {"method": {"name": "HSE06 supercell at one k-point, with the atoms relaxed from where r²SCAN left them after a search in PBEsol, and also from where the other hybrid did, and corrected for its size", "program": "Our DFT code, after the semilocal runs in VASP 6.6.1, with our own scripts for the search, the relaxations and the size correction", "known_error": "As it's run here, against 9 measured levels of interstitials (all in Si or Ge), this method was 0.13 eV off on average, or 12% of the gap (28% at worst), where guessing mid-gap is 26% off. Any that it didn't find in the gap (2) count as at its edge. That missed our pass mark, since it lacked over a fifth of the levels. It gave no value for 1 more. The tests of the method as it's run here weren't blind: the calculation, and our rules for which values count, were refined after results on those cases had been seen, though nothing was fitted to them."}, "values": {"stable_charges": null, "transition_levels": null}}, "DD-RSH-CAM": {"method": {"name": "DD-RSH-CAM supercell at one k-point, with the atoms relaxed from where r²SCAN left them after a search in PBEsol, and also from where the other hybrid did, and corrected for its size", "program": "Our DFT code, after the semilocal runs in VASP 6.6.1, with our own scripts for the search, the relaxations and the size correction", "known_error": "As it's run here, against 9 measured levels of interstitials (all in Si or Ge), this method was 0.23 eV off on average, or 20% of the gap (54% at worst), and mostly too high, where guessing mid-gap is 26% off. Any that it didn't find in the gap (2) count as at its edge. That missed our pass mark, since it lacked over a fifth of the levels. It gave no value for 1 more. The tests of the method as it's run here weren't blind: the calculation, and our rules for which values count, were refined after results on those cases had been seen, though nothing was fitted to them."}, "values": {"stable_charges": null, "transition_levels": null}}}, "agreement": "No functional gave this defect settled charges or levels, so there are none to compare. At a charge of +5 their spins differ, with a net moment of 2 μB in r²SCAN, 4 μB in HSE06 and 4 μB in DD-RSH-CAM.", "explaining_quantities": {"about": "These are for the first supercell, and the charges that came out stable, except those whose energy is only an estimate. Each functional relaxes from the last one's structure, and stops once it's predicted to gain under 8 meV more (16 in r²SCAN, after its first step), so distances may be a few hundredths of an Å off its own minimum, or still the last one's. One k-point can split bonds that should be equal, by as much as 6% for a soft centre in a narrow gap, and so a splitting of that size doesn't show a real distortion. A guest's move off its site may be false too. Orbitals are Kohn–Sham ones at the supercell's one k-point, which misses the band edges, and count from that functional's own valence-band top with no correction for the cell's charge, so they aren't transition levels. The nearest atoms needn't all be bonded.", "host_band_edges_on_r²SCAN's_structure_with_the_mean_potentials_aligned": {"r²SCAN": {"valence_band_top_eV": 0.0, "conduction_band_bottom_eV": 1.66}, "HSE06": {"valence_band_top_eV": -0.75, "conduction_band_bottom_eV": 1.85}}, "r²SCAN": {"moments_and_shares": "within VASP's atomic spheres", "by_charge": {"+4": {"is_settled": false, "nearest_atoms_Å": {"O": [1.89, 1.9, 1.92, 2.02, 2.07, 2.1]}, "largest_move_of_a_host_atom_Å": 0.61, "the_cell's_moment_μB": 3, "moment_on_the_guest_μB": 2.86, "highest_filled_orbital": {"eV": -0.19, "percent_on_the_guest": 0}, "lowest_empty_orbital": {"eV": 1.71, "percent_on_the_guest": 58}}, "+3": {"is_settled": false, "nearest_atoms_Å": {"O": [1.93, 1.97, 1.99, 2.11, 2.25, 2.36]}, "largest_move_of_a_host_atom_Å": 0.57, "the_cell's_moment_μB": 4, "moment_on_the_guest_μB": 3.67, "highest_filled_orbital": {"eV": 0.71, "percent_on_the_guest": 52}, "lowest_empty_orbital": {"eV": 1.81, "percent_on_the_guest": 59}}, "+2": {"is_settled": false, "nearest_atoms_Å": {"O": [2.11, 2.11, 2.15, 2.25, 2.33, 2.33], "In": [2.63]}, "largest_move_of_a_host_atom_Å": 0.5, "the_cell's_moment_μB": 5, "moment_on_the_guest_μB": 4.41, "highest_filled_orbital": {"eV": 1.12, "percent_on_the_guest": 61}, "lowest_empty_orbital": {"eV": 2.39, "percent_on_the_guest": 1}}}}, "HSE06": {"moments_and_shares": "Hirshfeld's and Voronoi's, in our DFT code", "by_charge": {"+4": {"is_settled": false, "nearest_atoms_Å": {"O": [1.88, 1.88, 1.9, 2.0, 2.04, 2.07]}, "largest_move_of_a_host_atom_Å": 0.58, "the_cell's_moment_μB": 3, "moment_on_the_guest_μB": 2.89, "highest_filled_orbital": {"eV": -0.19, "percent_on_the_guest": 0}, "lowest_empty_orbital": {"eV": 2.99, "percent_on_the_guest": 48}}, "+3": {"is_settled": false, "nearest_atoms_Å": {"O": [1.91, 1.94, 1.97, 2.12, 2.23, 2.38]}, "largest_move_of_a_host_atom_Å": 0.56, "the_cell's_moment_μB": 4, "moment_on_the_guest_μB": 3.63, "highest_filled_orbital": {"eV": 0.26, "percent_on_the_guest": 29}, "lowest_empty_orbital": {"eV": 3.15, "percent_on_the_guest": 44}}, "+2": {"is_settled": false, "nearest_atoms_Å": {"O": [2.12, 2.12, 2.16, 2.26, 2.33, 2.33], "In": [2.63]}, "largest_move_of_a_host_atom_Å": 0.5, "the_cell's_moment_μB": 5, "moment_on_the_guest_μB": 4.42, "highest_filled_orbital": {"eV": 0.65, "percent_on_the_guest": 42}, "lowest_empty_orbital": {"eV": 3.33, "percent_on_the_guest": 1}}}}, "DD-RSH-CAM": {"moments_and_shares": "Hirshfeld's and Voronoi's, in our DFT code", "by_charge": {"+5": {"is_settled": false, "nearest_atoms_Å": {"O": [1.88, 1.88, 1.89, 1.98, 2.04, 2.04]}, "largest_move_of_a_host_atom_Å": 0.56, "the_cell's_moment_μB": 4, "moment_on_the_guest_μB": 3.19, "highest_filled_orbital": {"eV": -0.08, "percent_on_the_guest": 0}, "lowest_empty_orbital": {"eV": 3.5, "percent_on_the_guest": 0}}, "+3": {"is_settled": false, "nearest_atoms_Å": {"O": [1.89, 1.91, 1.97, 2.12, 2.19]}, "largest_move_of_a_host_atom_Å": 0.54, "the_cell's_moment_μB": 4, "moment_on_the_guest_μB": 3.74, "highest_filled_orbital": {"eV": -0.07, "percent_on_the_guest": 10}, "lowest_empty_orbital": {"eV": 4.4, "percent_on_the_guest": 2}}, "+2": {"is_settled": false, "nearest_atoms_Å": {"O": [2.12, 2.12, 2.16, 2.26, 2.33, 2.33], "In": [2.64]}, "largest_move_of_a_host_atom_Å": 0.49, "the_cell's_moment_μB": 5, "moment_on_the_guest_μB": 4.53, "highest_filled_orbital": {"eV": 0.18, "percent_on_the_guest": 23}, "lowest_empty_orbital": {"eV": 4.43, "percent_on_the_guest": 1}}}}}, "structure": {"host": {"relaxed_in": "r²SCAN", "relaxed_by": "our DFT code", "cell": {"a": 10.157}, "sites": [["In", "8a", 0, 0, 0], ["In", "24d", 0.2839, 0, 0.25], ["O", "48e", 0.0954, 0.1401, 0.6322]], "starting_structure": "a measured one from the Crystallography Open Database"}, "defect_in_r²SCAN": {"supercell_vectors_Å": [[0.0, 0.0, -10.157], [0.0, 10.157, 0.0], [10.157, 0.0, 0.0]], "the_16_nearest_atoms_from_the_guest_by_charge_Å": {"+4, not settled": [["O", 0.09, -1.89, 0.04], ["O", 0.03, 0.1, -1.9], ["O", -1.92, 0.05, 0.1], ["O", 2.01, 0.11, -0.18], ["O", 0.09, -0.19, 2.06], ["O", -0.2, 2.09, 0.1], ["In", 1.47, 1.83, -1.36], ["In", 1.81, -1.36, 1.49], ["In", -1.37, 1.48, 1.81], ["In", -1.58, -1.56, -1.57], ["O", -0.22, -2.68, -2.66], ["O", -2.69, -2.66, -0.22], ["O", -2.67, -0.22, -2.69], ["O", 2.89, 0.19, 2.52], ["O", 2.52, 2.89, 0.19], ["O", 0.18, 2.52, 2.9]], "+3, not settled": [["O", -1.92, 0.1, 0.11], ["O", 1.96, 0.1, -0.15], ["O", 0.04, 0.12, -1.98], ["O", 0.05, -2.1, 0.18], ["O", 0.07, -0.19, 2.24], ["O", -0.27, 2.34, 0.15], ["In", -1.57, -1.54, -1.5], ["In", 1.39, 1.88, -1.32], ["In", 1.73, -1.39, 1.53], ["In", -1.37, 1.51, 1.82], ["O", -0.25, -2.67, -2.61], ["O", -2.69, -0.2, -2.65], ["O", -2.76, -2.6, -0.19], ["O", 2.86, 0.19, 2.53], ["O", 2.51, 2.89, 0.23], ["In", 1.29, -3.41, -1.19]], "+2, not settled": [["O", 0.11, 0.1, -2.1], ["O", 0.05, -2.1, 0.16], ["O", -2.15, 0.15, 0.1], ["O", 2.24, 0.12, -0.22], ["O", -0.27, 2.31, 0.12], ["O", 0.08, -0.23, 2.32], ["In", -1.56, -1.5, -1.49], ["In", 1.41, 1.81, -1.35], ["In", 1.75, -1.36, 1.48], ["In", -1.4, 1.45, 1.79], ["O", -0.28, -2.69, -2.61], ["O", -2.67, -0.22, -2.7], ["O", -2.75, -2.62, -0.22], ["O", 2.86, 0.18, 2.53], ["O", 2.48, 2.91, 0.19], ["In", 1.28, -3.42, -1.21]]}}}, "notes": {"on all the methods": ["Charges from +5 to +1 were calculated, in a supercell of 80 atoms whose images lie 10.2 Å apart. There, at one mean-value k-point, away from Γ, VASP relaxed 34 defect structures with PBEsol, and then, with r²SCAN, the best at each charge that the defect held. A relaxation stops, often at its first step in the second functional, once it is predicted to gain under 4 meV more in the first or 8 meV in the second (16 after its first step), and that gain is counted. One that runs out of steps may have up to 50 meV left. The size correction (after Kumagai and Oba) uses a static permittivity of 10.5.", "Only its likeliest places were calculated, so a lower one may have been missed.", "A guest that takes a host atom's site, and leaves that atom between the others, can count as this defect too, but the search often misses such forms. The values aren't compared with those of the two as separate defects, which may cost less.", "Only the nearest neighbours are listed, so longer bonds may be left out.", "Every value leaves out spin–orbit coupling, which in r²SCAN hardly changes the host's gap.", "The host was relaxed with its symmetry kept. On a coarser k-mesh that both codes took, VASP's gap with the supercell's PAW files differs from our DFT code's in HSE06 by +0.003 eV (+0.1%), and in DD-RSH-CAM by −0.003 eV (−0.1%).", "DD-RSH-CAM's share of exact exchange comes from the electronic permittivity in r²SCAN, and wasn't made self-consistent. Fitted to the screening in the random-phase approximation on r²SCAN's bands, its inverse range is 1.40 Å⁻¹.", "The search can miss a lower structure. In the quickest 59 settled defects of a random sample, twelve further random starting structures at each charge that they held lowered the least energy at some Fermi level by over 0.1 eV in 8, in r²SCAN's first supercell, and by up to 1.3 eV (26% of that gap). This record's search had no such random structures.", "To scale any error here, 0.1 eV is 3.8% of this crystal's gap in HSE06. The tests and other runs of ours that the methods' notes cite mostly used earlier builds of the programs."], "on r²SCAN": ["The band edges are HSE06's, by our DFT code, 2.6 eV apart, with the top placed by VASP. Aligned by the mean electrostatic potential, HSE06's valence-band top lies 0.75 eV below r²SCAN's, and its conduction-band bottom 0.19 eV above r²SCAN's, whose gap is 1.66 eV with the supercell's settings. Unless it is said below, a deep level stays put while those edges move, so its depth changes by that edge's shift.", "The defect's levels aren't settled, since at a charge of +4 a run didn't finish or didn't settle.", "The study goes on without counting those runs of the defect, so none of the numbers below is settled. As the Fermi level rises through the gap, the defect's charge goes from +4 to +3, then +2, then +1, then 0. (+4/+3) lies 0.79 eV above the valence-band top and 1.81 eV below the conduction-band bottom. (+3/+2) lies 1.37 eV above the valence-band top and 1.24 eV below the conduction-band bottom. (+2/+1) isn't settled: at a charge of +1, a further electron may well be held like the one before it, but this method can't show by how much. (+1/0) isn't settled: at a charge of +1, a further electron may well be held like the one before it, but this method can't show by how much. It isn't known whether the defect can turn negative.", "At a charge of +3, with four unpaired electrons and 94% of the atoms' spin on one Mn, it has 5 O at 1.93 to 2.25 Å. At a charge of +2, with five unpaired electrons and 92% of the atoms' spin on one Mn, it has 6 O at 2.11 to 2.33 Å. At a charge of +4, with three unpaired electrons and 96% of the atoms' spin on one Mn, it has 6 O at 1.89 to 2.10 Å.", "Formation energy, not settled: −0.36 eV with the Fermi level in mid-gap (−5.06 eV at the valence-band top and 2.19 eV or less at the conduction-band bottom), under the conditions of growth that favour the defect most, with a chemical potential, counted from the element at 0 K, of −0.93 eV for Mn, in equilibrium with solid InO from Alexandria and solid Mn₃O₄. Where the energy is below zero, the defect would form until it had moved the Fermi level.", "At a charge of +2 the defect can capture a hole from the valence-band top, which frees 1.37 eV. Its luminescence isn't settled, since its levels aren't, so these numbers are only for information. The atoms then move, by 2.5 amu^½ Å in mass-weighted distance, and give 1.08 eV to phonons, so the emission peaks at 0.29 eV. Of that relaxation, 0.30 eV is the correction for the cell's size, mostly for the ions' polarisation beyond it. The motion and its forces are only those within the cell. By the forces that set off that motion, the phonons' mean energy is 41 meV, and so the Huang–Rhys factor is 26. That makes the band 0.50 eV wide at half its height in the cold, and 0.61 eV at 300 K. The two states' parabolas cross 0.02 eV up, which is the classical barrier to capture without light. Any error in HSE06's gap passes into these energies.", "At a charge of +4 at least one starting structure didn't settle, or moved atoms too far out for this cell, and is left out. Where Mn has a partly filled d or f shell, its levels are less sure, since r²SCAN misplaces such a shell. At a charge of +5 a state with four unpaired electrons lay lowest in PBEsol, but had some of its charge in a band. So the one that was kept, with two unpaired electrons, may be an excited state, and that charge more stable than it seems.", "These further numbers aren't settled. By r²SCAN's own states, at +5, +4, +3, +2 and +1, (+2/+1) lies 2.41 eV inside the conduction band. A level so far inside a band says little of the defect, since one of its two states is then far from the lowest at its charge.", "The chemical potentials rest on energies at 0 K in r²SCAN, by our DFT code, of the elements, the host and any competing phases, each relaxed within its symmetry and searched for lower magnetic states in small cells. Those phases were picked from lists of known and predicted crystals by earlier calculations and learned potentials' estimates, so one may have been missed. Unmeasured cells that seem to be only the host with a little of the guest weren't counted.", "The potentials depend on a compound of which our lists have no measured structure. If it isn't really so stable, the defect would usually cost less."], "on HSE06": ["The defect's levels aren't settled, since at a charge of +4 a run didn't finish or didn't settle. The study goes on without counting those runs of the defect, so none of the numbers below is settled.", "Our DFT code then relaxed the perfect cell and eight of the defect's structures in HSE06, on the same lattice. The perfect cell's atoms hardly moved. The valence-band top and the gap of 2.61 eV are HSE06's by our DFT code for the crystal's own cell, whose atoms were relaxed likewise, but on a k-mesh and with its symmetry kept. That hardly changed the gap.", "At each structure's end our DFT code searched for a lower electronic state, with the net spin free. The atoms were held in that search, so it can miss a state that is lower only once they have moved. At a charge of +1 it found a state 2.29 eV lower, with a net moment of 4.0 μB, which isn't counted, since a carrier is in a band or a wide orbital there, which gains too much by exchange with itself in so small a cell.", "At a charge of +5 the defect was also relaxed from the structure and spin that it has in DD-RSH-CAM, which gave no clearly lower state that it holds tightly.", "As the Fermi level rises through the gap, the defect's charge goes from +4 to +3, then +2, then +1, then 0. (+4/+3) lies 0.44 eV above the valence-band top and 2.17 eV below the conduction-band bottom. (+3/+2) lies 1.11 eV above the valence-band top and 1.50 eV below the conduction-band bottom. (+2/+1) isn't settled: at a charge of +1, a further electron may well be held like the one before it, but this method can't show by how much. (+1/0) isn't settled: at a charge of +1, a further electron may well be held like the one before it, but this method can't show by how much. It isn't known whether the defect can turn negative.", "Counting from the valence-band top, the study from r²SCAN's energies, in the same gap, has (+4/+3) at 0.79 eV; (+3/+2) at 1.37 eV; (+2/+1) not settled; (+1/0) not settled.", "At a charge of +3, with four unpaired electrons and 90% of the atoms' spin on one Mn, it has 5 O at 1.91 to 2.23 Å. At a charge of +4, with three unpaired electrons and 95% of the atoms' spin on one Mn, it has 6 O at 1.88 to 2.07 Å. At a charge of +2, with five unpaired electrons and 88% of the atoms' spin on one Mn, it has 6 O at 2.12 to 2.33 Å.", "The defect's own relaxation in HSE06 gained 0.38 eV at +5, 0.05 eV at +4, 0.05 eV at +3, 0.02 eV at +2 and 0.08 eV at +1.", "At a charge of +3 the defect can capture an electron from the conduction-band bottom, which frees 1.50 eV. Its luminescence isn't settled, since its levels aren't, so these numbers are only for information. The atoms then move, by 2.8 amu^½ Å in mass-weighted distance, and give 1.43 eV to phonons, so the emission peaks at 0.07 eV. Of that relaxation, 0.19 eV is the correction for the cell's size, mostly for the ions' polarisation beyond it. The motion and its forces are only those within the cell. By the forces that set off that motion, the phonons' mean energy is 53 meV, and so the Huang–Rhys factor is 27. That makes the band 0.65 eV wide at half its height in the cold, and 0.74 eV at 300 K. The two states' parabolas cross 0.00 eV up, which is the classical barrier to capture without light. Any error in HSE06's gap passes into these energies.", "At a charge of +4 at least one starting structure didn't settle, or moved atoms too far out for this cell, and is left out. Where Mn has a partly filled d or f shell, its levels are less sure, since its starting structures and spins come from semilocal functionals, and a hybrid too can misplace such a shell.", "These further numbers aren't settled. Another state at a charge of +1 isn't counted, since some of the charge is in a band. If it is counted, then by HSE06's own states, at +5, +4, +3, +2 and +1, (+2/+1) lies 0.26 eV inside the conduction band. The energy of so spread an electron depends on the cell. At its one k-point, the perfect crystal's lowest empty level lies 0.93 eV above the conduction-band bottom, and the electron gains up to 0.12 eV by exchange with itself."], "on DD-RSH-CAM": ["The defect's levels aren't settled, since at a charge of +4 a run didn't finish or didn't settle. The study goes on without counting those runs of the defect, so none of the numbers below is settled.", "Our DFT code then relaxed the perfect cell and eight of the defect's structures in DD-RSH-CAM, on the same lattice. The perfect cell's atoms moved by up to 0.01 Å, which gained 0.03 eV, and the defect's structures were given the same moves beforehand. The valence-band top and the gap of 3.68 eV are DD-RSH-CAM's by our DFT code for the crystal's own cell, whose atoms were relaxed likewise, but on a k-mesh and with its symmetry kept. That hardly changed the gap. DD-RSH-CAM's share of exact exchange falls from 100% at short range to 23% at long range, which is the inverse of the crystal's electronic permittivity, and is half way between at 0.3 Å.", "At each structure's end our DFT code searched for a lower electronic state, with the net spin free. The atoms were held in that search, so it can miss a state that is lower only once they have moved. At a charge of +1 it found a state 4.02 eV lower, with a net moment of 4.0 μB, which isn't counted, since a carrier is in a band or a wide orbital there, which gains too much by exchange with itself in so small a cell.", "At a charge of +5 the defect was also relaxed from the structure and spin that it has in HSE06, which gave no clearly lower state that it holds tightly.", "As the Fermi level rises through the gap, the defect's charge goes from +5 to +3, then +2, then +1, then 0. (+5/+3) lies 0.64 eV above the valence-band top and 3.04 eV below the conduction-band bottom. It takes more than one electron at once, but there the charge +4 lies 0.06 eV higher, so near that a negative U isn't shown. (+3/+2) lies 1.46 eV above the valence-band top and 2.22 eV below the conduction-band bottom. (+2/+1) isn't settled: at a charge of +1, a further electron may well be held like the one before it, but this method can't show by how much. (+1/0) isn't settled: at a charge of +1, a further electron may well be held like the one before it, but this method can't show by how much. It isn't known whether the defect can turn negative.", "Counting from the valence-band top, the study from r²SCAN's energies, in HSE06's gap of 2.6 eV, has (+4/+3) at 0.79 eV; (+3/+2) at 1.37 eV; (+2/+1) not settled; (+1/0) not settled. That puts (+4/+3) 1.81 eV and (+3/+2) 1.24 eV below HSE06's conduction-band bottom.", "At a charge of +3, with four unpaired electrons and 93% of the atoms' spin on one Mn, it has 5 O at 1.89 to 2.19 Å. At a charge of +2, with five unpaired electrons and 90% of the atoms' spin on one Mn, it has 6 O at 2.12 to 2.33 Å. At a charge of +5, with four unpaired electrons and 70% of the atoms' spin on one Mn, it has 6 O at 1.88 to 2.04 Å.", "The defect's own relaxation in DD-RSH-CAM gained 1.01 eV at +5, 0.14 eV at +4, 0.11 eV at +3, 0.03 eV at +2 and 0.17 eV at +1.", "At a charge of +3 the defect can capture an electron from the conduction-band bottom, which frees 2.22 eV. Its luminescence isn't settled, since its levels aren't, so these numbers are only for information. The atoms then move, by 3.3 amu^½ Å in mass-weighted distance, and give 1.78 eV to phonons, so the emission peaks at 0.44 eV. Of that relaxation, 0.18 eV is the correction for the cell's size, mostly for the ions' polarisation beyond it. The motion and its forces are only those within the cell. By the forces that set off that motion, the phonons' mean energy is 63 meV, and so the Huang–Rhys factor is 28. That makes the band 0.79 eV wide at half its height in the cold, and 0.86 eV at 300 K. The two states' parabolas cross 0.03 eV up, which is the classical barrier to capture without light. Any error in DD-RSH-CAM's gap passes into these energies.", "At a charge of +4 at least one starting structure didn't settle, or moved atoms too far out for this cell, and is left out. Where Mn has a partly filled d or f shell, its levels are less sure, since its starting structures and spins come from semilocal functionals, and a hybrid too can misplace such a shell. At a charge of +5 the correction for the cell's size is 3.3 eV. It takes the charge as a point, and hasn't been tested here at so high a charge, so what rests on that state is less sure than usual.", "These further numbers aren't settled. Another state at a charge of +1 isn't counted, since some of the charge is in a band. If it is counted, then by DD-RSH-CAM's own states, at +5, +4, +3, +2 and +1, (+2/+1) lies 0.00 eV inside the conduction band. The energy of so spread an electron depends on the cell. At its one k-point, the perfect crystal's lowest empty level lies 0.96 eV above the conduction-band bottom, and the electron gains up to 0.41 eV by exchange with itself."]}, "run_times": ["HSE06 single point, with a search for lower states, in our DFT code (80 atoms): 14 s on one H100.", "HSE06 relaxation, with a search for lower states, in our DFT code, 9 runs (80 to 81 atoms): 13 to 52 s each on one H200.", "HSE06 band edges of the host in our DFT code (40 atoms): 54 s on 16 vCPUs (AMD EPYC).", "HSE06 relaxation of the host's own cell in our DFT code (40 atoms): 105 s on 8 vCPUs (AMD EPYC).", "HSE06 band edges of the host in our DFT code (40 atoms): 225 s on 8 vCPUs (Intel Xeon).", "DD-RSH-CAM single point, with a search for lower states, in our DFT code (80 atoms): 454 s on 8 vCPUs (AMD EPYC).", "DD-RSH-CAM relaxation, with a search for lower states, in our DFT code (80 atoms): 398 s on 8 vCPUs (AMD EPYC).", "DD-RSH-CAM band edges of the host in our DFT code (40 atoms): 102 s on 16 vCPUs (AMD EPYC).", "DD-RSH-CAM relaxation of the host's own cell in our DFT code (40 atoms): 226 s on 8 vCPUs (Intel Xeon).", "DD-RSH-CAM band edges of the host in our DFT code (40 atoms): 318 s on 8 vCPUs (AMD EPYC).", "DD-RSH-CAM relaxation, with a search for lower states, in our DFT code, 9 runs (80 to 81 atoms): 20 to 95 s each on one H200.", "HSE06 relaxation, with a search for lower states, in our DFT code (81 atoms): 32 s on one H100.", "HSE06 single point, with a search for lower states, in our DFT code (81 atoms): 21 s on one H200.", "DD-RSH-CAM single point, with a search for lower states, in our DFT code (81 atoms): 31 s on one H200."]}